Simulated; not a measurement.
{"material": "Fm-3m GdSb(100) on P6₃/mmc Ti₃SiC₂(10-12)", "family": "joints between two conductors", "design": {"substrate": "Ti3SiC2", "film": "GdSb", "fit": 1}, "method": "One abrupt interface between two stoichiometric slabs in vacuum, at 0 K, with the film strained to the substrate. Indices are on the axes of each space group's standard setting. Each crystal was relaxed beforehand in r²SCAN+rVV10 in VASP. The learned potential PET-MAD ranked its faces and endings, and with D3 chose the arrangement, and but for magnetic metals and some other magnets set the film's thinning and inner displacements and each slab's far face, which DFT holds as they are. r²SCAN+rVV10 in our DFT code (PAW, 480 eV, dipole correction) relaxed up to 6 Å on each side of the interface, and the same atoms of each slab alone, for up to three pairs of endings. The values are those of the pair with the highest work of separation less the cost of its two cuts, which is the potential's less what the bare slabs gain in DFT.", "check_against_measurements": {"summary": "The works were compared with published values for 30 pairs. The 6 pairs of solid elements, whose values rest on estimated surface energies, were 0.27 J/m² off (root mean square), but the 24 of a metal on a carbide, nitride or boride, mostly measured as liquid drops and then raised by 28% (the median by which the solid metals' calculated surface energies exceed their liquids' measured surface tensions), were 1.3 J/m² too high on average, and their differences hardly beat predicting none (1.15 against 1.26 J/m²). The work functions of 41 faces, nearly all of elements, were 0.31 eV off, and 0.11 eV too low on average. Works between other compounds, and the distance, are unchecked. About a fifth of the library was added after this comparison: most of its magnets, ordered alloys and semimetals, every crystal of over 24 atoms, and those with Pr, Nd or a noble gas.", "properties": {"work of separation": {"bar": "missed, with an error in a change of 1.18 J/m², against a bar of 0.45 and 1.44 for predicting no change", "least_change_taken_as_resolved": "1.45 J/m²"}, "contact potential": {"bar": "missed, with an error in a change of 0.41 eV, against a bar of 0.30 and 0.82 for predicting no change", "least_change_taken_as_resolved": "0.45 eV"}}}, "known_limit": "Where our DFT code holds a lanthanide's 4f shell in the core, it uses pslibrary's PAW files with an added f projector. That projector was set by agreement with VASP, so a repeat in VASP isn't wholly independent.", "warnings": ["The 4f electrons of Gd are held in the core, as for a trivalent atom, by pslibrary's PAW files with an added f projector that was set by agreement with VASP.", "Nothing tests how far the two crystals would react in time, or whether this interface could be grown. Other faces, endings or oxygen contents can give very different values."], "caution": "Some of these results are doubtful; see the notes after them.", "substrate": {"formula": "Ti3SiC2", "space_group": "P6_3/mmc", "lattice_lengths_A": [3.066, 3.066, 17.651], "face": "(10-12)", "cells_in_the_ending": 1, "outer_planes_before_relaxing": "SiC, Ti at 0.3 Å, C at 0.8 Å, Ti₃ at 1.3 Å (the cut goes through a plane of TiSi₂C₂, and leaves it partly filled, with SiC)", "on_the_relaxed_bare_face": "each element's outermost atom lies at a depth of 0.0 Å for Si, 0.0 Å for C and 0.2 Å for Ti", "bare_work_function_eV": 4.62}, "film": {"formula": "GdSb", "space_group": "Fm-3m", "lattice_lengths_A": [6.228, 6.228, 6.228], "face": "(100)", "cells_in_the_ending": 1, "outer_planes_before_relaxing": "GdSb, GdSb at 3.1 Å", "on_the_relaxed_bare_face": "each element's outermost atom lies at a depth of 0.0 Å for Sb and 0.2 Å for Gd", "note": "The lattice lengths are the unstrained crystal's, and the bare levels the strained film's.", "bare_work_function_eV": 4.12}, "fit": "6 cells of GdSb(100) on 2 of Ti₃SiC₂(10-12), with [001] along [1-210], in 113.0 Å² and 168 atoms; the film is strained by −1.4% and −1.5% in the plane and +0.5% along its normal", "values": {"work_of_separation_J_per_m2": 1.52, "shortest_distance_across_A": 2.14, "contact_potential_eV": -0.5}, "standard_errors": {}, "definitions": {"work_of_separation_J_per_m2": "The energy to part the interface into two relaxed slabs, with the film still strained.", "shortest_distance_across_A": "The shortest distance between an atom of the substrate and one of the film.", "contact_potential_eV": "The film's work function less the substrate's, on the bare faces that join."}, "search": ["the learned potential PET-MAD, with D3's dispersion, relaxed 32 placings of 2 pairs of endings, and has a work of separation of 1.73 J/m² for this one", "Ti₃SiC₂ ends, before relaxing and in one cell of its face, in SiC, Ti at 0.3 Å, C at 0.8 Å, Ti₃ at 1.3 Å (the cut goes through a plane of TiSi₂C₂, and leaves it partly filled, with SiC)", "GdSb ends, before relaxing and in one cell of its face, in GdSb, GdSb at 3.1 Å", "the potential has no spin, and was given Y in place of Gd"], "other_endings": ["in the same DFT with Ti₃SiC₂ ending in Ti, TiSiC at 1.2 Å, C at 1.9 Å, Ti₃ at 2.4 Å (the cut goes through a plane of Ti₃, and leaves it partly filled, with Ti), which ranks 0.40 J/m² behind: contact potential +0.58 eV and work of separation 0.92 J/m², with a bare work function of 3.53 eV for Ti₃SiC₂ and Sb–Ti nearest across (its joined cell's furthest atom, of Gd, moved 0.37 Å)"], "bonding": "shortest distance across 2.14 Å (Sb–C, the film's atom first); contacts within 1.17 times their covalent radii and 0.7 Å of both atoms' shortest: Sb–C 1.8 per nm² at 2.14–2.47 Å, Gd–C 3.5 per nm² at 2.26–2.79 Å, Sb–Si 0.9 per nm² at 2.59 Å, Gd–Si 1.8 per nm² at 2.92–3.12 Å, Sb–Ti 8.0 per nm² at 2.93–3.35 Å, Gd–Ti 4.4 per nm² at 3.27–3.69 Å", "structure": {"cell_A": [[6.132, 0.0, 0.0], [0.0, 18.432, 0.0], [0.0, 0.0, 38.4]], "symbols": "C Si Ti C Ti Ti Ti Ti C Ti C Si Si C Ti C Ti Ti Ti Ti C Ti C Si Si C Ti C Ti Ti Ti Ti C Ti C Si Si C Ti C Ti Ti Ti Ti C Ti C Si Si C Ti C Ti Ti Ti Ti C Ti Si C C Si Ti C Ti Ti Ti Ti C Ti C Si Si C Ti C Ti Ti Ti Ti C Ti C Si Si C Ti C Ti Ti Ti Ti C Ti C Si Si C Ti C Ti Ti Ti Ti C Ti C Si Si C Ti C Ti Ti Ti Ti C Ti Si C Gd Sb Gd Sb Gd Sb Gd Sb Gd Sb Gd Sb Gd Sb Gd Sb Gd Sb Gd Sb Gd Sb Gd Sb Gd Sb Gd Sb Gd Sb Gd Sb Gd Sb Gd Sb Gd Sb Gd Sb Gd Sb Gd Sb Gd Sb Gd Sb", "substrate_atoms": 120, "positions_from_the_learned_potential_A": [[1.53, 4.42, 7.47], [1.54, 10.59, 7.78], [0.0, 12.73, 7.71], [1.53, 14.02, 8.03], [0.0, 3.59, 8.33], [0.0, 15.43, 8.69], [1.53, 6.0, 8.65], [6.13, 8.72, 8.8], [1.53, 16.9, 9.01], [6.13, 18.17, 9.58], [0.0, 5.16, 9.81], [6.13, 11.17, 9.87], [1.53, 1.94, 9.9], [1.53, 7.86, 9.85], [1.53, 13.35, 10.13], [6.13, 14.69, 10.64], [1.53, 4.37, 11.01], [1.53, 16.16, 11.14], [6.13, 6.92, 11.09], [1.53, 9.46, 11.27], [3.07, 17.64, 11.59], [1.53, 0.5, 12.14], [1.53, 5.95, 12.34], [1.53, 11.91, 12.37], [6.13, 2.69, 12.4], [6.13, 8.66, 12.44], [3.07, 14.11, 12.64], [1.53, 15.42, 13.18], [0.0, 5.14, 13.5], [0.0, 16.9, 13.65], [1.53, 7.69, 13.65], [3.07, 10.23, 13.81], [1.53, 18.38, 14.13], [0.0, 1.26, 14.67], [3.05, 6.73, 14.86], [0.02, 12.68, 14.92], [1.53, 3.45, 14.88], [1.53, 9.42, 14.97], [1.53, 14.87, 15.16], [0.01, 16.16, 15.73], [1.54, 5.88, 16.06], [1.54, 17.63, 16.19], [6.12, 8.46, 16.22], [1.52, 10.99, 16.29], [3.05, 0.65, 16.67], [1.54, 2.07, 17.14], [1.54, 7.52, 17.41], [1.36, 13.42, 17.32], [5.97, 4.14, 17.19], [6.08, 10.22, 17.54], [3.09, 15.6, 17.76], [1.55, 16.83, 18.5], [0.03, 6.66, 18.53], [6.13, 18.38, 18.66], [1.52, 9.31, 18.6], [3.0, 11.89, 18.87], [1.55, 1.41, 19.11], [0.0, 2.72, 19.54], [1.53, 4.6, 18.81], [1.51, 10.93, 19.74], [4.6, 4.42, 7.47], [4.6, 10.59, 7.78], [3.07, 12.73, 7.71], [4.6, 14.02, 8.03], [3.07, 3.59, 8.33], [3.07, 15.43, 8.69], [4.6, 6.0, 8.65], [3.07, 8.72, 8.8], [4.6, 16.9, 9.01], [3.07, 18.17, 9.58], [3.07, 5.16, 9.81], [3.06, 11.17, 9.87], [4.6, 1.94, 9.9], [4.6, 7.86, 9.85], [4.6, 13.35, 10.13], [3.07, 14.69, 10.64], [4.6, 4.37, 11.01], [4.6, 16.16, 11.14], [3.07, 6.92, 11.09], [4.6, 9.46, 11.27], [0.0, 17.64, 11.59], [4.6, 0.5, 12.14], [4.6, 5.95, 12.34], [4.6, 11.91, 12.37], [3.06, 2.69, 12.4], [3.07, 8.66, 12.44], [0.0, 14.11, 12.64], [4.6, 15.42, 13.18], [3.07, 5.14, 13.5], [3.07, 16.9, 13.65], [4.6, 7.69, 13.65], [6.13, 10.23, 13.81], [4.6, 18.38, 14.13], [3.07, 1.25, 14.67], [0.01, 6.73, 14.86], [3.04, 12.66, 14.84], [4.59, 3.45, 14.9], [4.6, 9.44, 14.97], [4.6, 14.85, 15.17], [3.06, 16.14, 15.73], [4.6, 5.98, 16.02], [4.6, 17.62, 16.16], [3.07, 8.46, 16.22], [4.58, 11.03, 16.32], [0.03, 0.65, 16.67], [4.61, 1.94, 17.15], [4.6, 7.55, 17.47], [4.69, 13.46, 17.43], [3.25, 4.15, 17.21], [3.07, 10.24, 17.52], [6.11, 15.65, 17.77], [4.59, 16.91, 18.19], [3.07, 6.62, 18.53], [3.09, 18.38, 18.65], [4.56, 9.36, 18.71], [0.0, 11.82, 18.93], [4.61, 1.34, 19.26], [3.11, 2.75, 19.53], [4.65, 4.82, 19.34], [4.46, 11.26, 20.09], [1.67, 7.22, 30.66], [4.73, 7.22, 30.93], [4.74, 7.22, 27.75], [1.67, 7.22, 27.67], [1.7, 7.26, 24.58], [4.76, 7.24, 24.61], [4.69, 7.02, 21.56], [1.67, 7.44, 20.99], [1.67, 13.36, 30.66], [4.73, 13.37, 30.93], [4.74, 13.36, 27.75], [1.67, 13.37, 27.67], [1.66, 13.4, 24.5], [4.73, 13.36, 24.58], [4.63, 13.34, 21.48], [1.57, 13.4, 21.27], [4.73, 10.29, 30.66], [1.67, 10.29, 30.93], [1.67, 10.29, 27.75], [4.74, 10.29, 27.67], [4.8, 10.3, 24.66], [1.73, 10.31, 24.71], [2.37, 10.41, 21.71], [5.36, 10.03, 21.6], [1.67, 1.08, 30.66], [4.73, 1.08, 30.93], [4.74, 1.08, 27.75], [1.67, 1.08, 27.67], [1.64, 1.05, 24.68], [4.71, 1.08, 24.7], [4.64, 0.83, 21.69], [1.57, 1.14, 21.4], [4.73, 16.44, 30.66], [1.67, 16.44, 30.93], [1.67, 16.44, 27.75], [4.74, 16.44, 27.67], [4.71, 16.43, 24.54], [1.64, 16.46, 24.47], [1.6, 16.39, 21.04], [4.68, 16.37, 21.24], [4.73, 4.15, 30.66], [1.67, 4.15, 30.93], [1.67, 4.15, 27.75], [4.74, 4.15, 27.67], [4.73, 4.19, 24.73], [1.66, 4.16, 24.7], [1.59, 4.52, 21.73], [4.65, 3.88, 21.79]], "relaxed_positions_A": [[1.53, 4.42, 7.47], [1.54, 10.59, 7.78], [0.0, 12.73, 7.71], [1.53, 14.02, 8.03], [0.0, 3.59, 8.33], [0.0, 15.43, 8.69], [1.53, 6.0, 8.65], [6.13, 8.72, 8.8], [1.53, 16.9, 9.01], [6.13, 18.17, 9.58], [0.0, 5.16, 9.81], [6.13, 11.17, 9.87], [1.53, 1.94, 9.9], [1.53, 7.86, 9.85], [1.53, 13.35, 10.13], [6.13, 14.69, 10.64], [1.53, 4.37, 11.01], [1.53, 16.16, 11.14], [6.13, 6.92, 11.09], [1.53, 9.46, 11.27], [3.07, 17.64, 11.59], [1.53, 0.5, 12.14], [1.53, 5.95, 12.34], [1.53, 11.91, 12.37], [6.13, 2.69, 12.4], [6.13, 8.66, 12.44], [3.07, 14.11, 12.64], [1.53, 15.42, 13.18], [0.0, 5.14, 13.5], [0.0, 16.9, 13.65], [1.53, 7.69, 13.65], [3.07, 10.23, 13.81], [1.53, 18.38, 14.13], [0.0, 1.25, 14.67], [3.06, 6.73, 14.87], [-0.0, 12.67, 14.87], [1.53, 3.45, 14.91], [1.53, 9.43, 14.97], [1.53, 14.88, 15.19], [0.01, 16.16, 15.74], [1.54, 5.91, 16.04], [1.53, 17.65, 16.18], [6.12, 8.46, 16.21], [1.52, 11.0, 16.32], [3.06, 0.65, 16.68], [1.54, 2.05, 17.16], [1.54, 7.53, 17.41], [1.49, 13.44, 17.39], [6.02, 4.16, 17.26], [6.1, 10.22, 17.55], [3.08, 15.61, 17.77], [1.54, 16.84, 18.49], [0.02, 6.68, 18.54], [6.13, 18.36, 18.67], [1.52, 9.3, 18.63], [3.02, 11.86, 18.9], [1.55, 1.4, 19.1], [0.0, 2.69, 19.59], [1.54, 4.64, 19.01], [1.5, 10.94, 19.75], [4.6, 4.42, 7.47], [4.6, 10.59, 7.78], [3.07, 12.73, 7.71], [4.6, 14.02, 8.03], [3.07, 3.59, 8.33], [3.07, 15.43, 8.69], [4.6, 6.0, 8.65], [3.07, 8.72, 8.8], [4.6, 16.9, 9.01], [3.07, 18.17, 9.58], [3.07, 5.16, 9.81], [3.06, 11.17, 9.87], [4.6, 1.94, 9.9], [4.6, 7.86, 9.85], [4.6, 13.35, 10.13], [3.07, 14.69, 10.64], [4.6, 4.37, 11.01], [4.6, 16.16, 11.14], [3.07, 6.92, 11.09], [4.6, 9.46, 11.27], [0.0, 17.64, 11.59], [4.6, 0.5, 12.14], [4.6, 5.95, 12.34], [4.6, 11.91, 12.37], [3.06, 2.69, 12.4], [3.07, 8.66, 12.44], [0.0, 14.11, 12.64], [4.6, 15.42, 13.18], [3.07, 5.14, 13.5], [3.07, 16.9, 13.65], [4.6, 7.69, 13.65], [6.13, 10.23, 13.81], [4.6, 18.38, 14.13], [3.07, 1.25, 14.67], [0.01, 6.73, 14.87], [3.06, 12.67, 14.88], [4.6, 3.43, 14.86], [4.6, 9.44, 14.98], [4.6, 14.86, 15.18], [3.06, 16.16, 15.74], [4.6, 5.96, 16.02], [4.6, 17.63, 16.18], [3.07, 8.47, 16.21], [4.59, 11.03, 16.34], [0.02, 0.65, 16.68], [4.61, 1.96, 17.16], [4.6, 7.55, 17.45], [4.6, 13.47, 17.47], [3.19, 4.16, 17.26], [3.07, 10.23, 17.54], [6.12, 15.62, 17.78], [4.6, 16.9, 18.22], [3.07, 6.66, 18.54], [3.09, 18.37, 18.67], [4.58, 9.36, 18.72], [0.0, 11.84, 18.91], [4.61, 1.31, 19.31], [3.1, 2.7, 19.59], [4.63, 4.84, 19.46], [4.49, 11.21, 20.09], [1.67, 7.25, 30.85], [4.73, 7.25, 31.11], [4.74, 7.25, 27.94], [1.67, 7.25, 27.86], [1.68, 7.26, 24.78], [4.75, 7.26, 24.73], [4.72, 7.08, 21.62], [1.67, 7.39, 21.04], [1.67, 13.39, 30.85], [4.73, 13.39, 31.11], [4.74, 13.39, 27.94], [1.67, 13.39, 27.86], [1.68, 13.39, 24.69], [4.74, 13.38, 24.73], [4.68, 13.29, 21.62], [1.62, 13.41, 21.39], [4.73, 10.32, 30.85], [1.67, 10.32, 31.11], [1.67, 10.32, 27.94], [4.74, 10.32, 27.86], [4.79, 10.33, 24.81], [1.72, 10.31, 24.87], [2.24, 10.38, 21.82], [5.25, 10.09, 21.75], [1.67, 1.1, 30.85], [4.73, 1.1, 31.11], [4.74, 1.1, 27.94], [1.67, 1.1, 27.86], [1.64, 1.07, 24.82], [4.71, 1.09, 24.85], [4.63, 0.83, 21.81], [1.57, 1.19, 21.56], [4.73, 16.46, 30.85], [1.67, 16.46, 31.11], [1.67, 16.46, 27.94], [4.74, 16.46, 27.86], [4.72, 16.44, 24.7], [1.65, 16.46, 24.64], [1.59, 16.42, 21.25], [4.66, 16.34, 21.36], [4.73, 4.17, 30.85], [1.67, 4.18, 31.11], [1.67, 4.17, 27.94], [4.74, 4.18, 27.86], [4.71, 4.19, 24.87], [1.65, 4.18, 24.9], [1.6, 4.42, 21.93], [4.66, 3.9, 21.87]], "largest_force_eV_per_A": 0.042}, "notes_on_the_results": {"warnings": ["GdSb has few states at its Fermi level, which its faces, strain or doping can therefore move, and it's calculated without spin–orbit coupling."]}, "run_times": ["structure search with the learned potential PET-MAD and D3 (168 atoms): 276 s on 16 vCPUs (AMD EPYC).", "r²SCAN+rVV10 relaxation of a slab in our DFT code, 5 runs (48 to 168 atoms): 138 to 9,807 s each on 16 vCPUs (AMD EPYC).", "r²SCAN+rVV10 single point of a slab in our DFT code, 2 runs (168 atoms): 1,489 to 2,428 s each on 60 vCPUs (AMD EPYC, Intel Xeon).", "r²SCAN+rVV10 relaxation of a slab in our DFT code, 2 runs (120 atoms): 465 to 496 s each on 16 vCPUs (AMD EPYC).", "r²SCAN+rVV10 single point of a slab in our DFT code, 2 runs (120 atoms): 162 to 262 s each on 60 vCPUs (AMD EPYC, Intel Xeon).", "r²SCAN+rVV10 single point of a slab in our DFT code, 2 runs (48 atoms): 220 to 485 s each on 16 vCPUs (AMD EPYC)."]}